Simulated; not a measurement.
{"conductor": "AuAl2 (fluorite)", "space_group": "Fm-3m (225)", "shape": "a free-standing (110) film", "atoms_in_the_bare_cut's_repeat": "Al16Au8", "nominal_thickness_nm_at_r²SCAN's_lattice": 1.7, "series": ["The (110) films of AuAl2 (fluorite)", "Conductors' bare films of about 1.8 nm in thickness"], "about": "The ballistic conductance counts the channels that are open along the current, with the atoms at rest. It's the most that this perfect periodic structure could pass, with ideal contacts, and isn't a resistivity: a real line conducts far less once it's longer than a mean free path, and roughness can scatter its surface's states most.", "method": "Plane-wave PAW DFT in VASP, in r²SCAN, PBEsol, RPBE and PBEsol+SOC, at 450 eV, with the datasets Al and Au, about 15 Å of vacuum and no dipole correction. The structure is r²SCAN's, and in PBEsol and RPBE it's scaled evenly to that method's own bulk volume, without being relaxed again. PBEsol+SOC adds spin–orbit coupling to PBEsol's converged potential, without further self-consistency. The self-consistent run, which gives the work function, has a Gaussian smearing of 0.06 eV, and k-points that span 60 Å or more. In its fixed potential we took the bands and their slopes at 88 k-points in r²SCAN. Our own script then continued each level linearly across its cell of that mesh, found the chemical potential at 300 K, and averaged the number of open channels over the electrons' energies. The bulk's values are calculated likewise, along the same direction. The nominal thickness is that of a layer that holds the conductor's atoms at the bulk's mean volume for an atom. The excess energy is at 0 K, over as much of the bulk crystal as its atoms make. 1 fΩ m² is 10⁻¹⁵ Ω m², and one quantum is 77.5 µS.", "structure_found_by": "It's a flat cut through the crystal. It keeps r²SCAN's bulk lattice along its plane, in the shortest repeat. PBEsol relaxed all its atoms, both as cut and from a shaken start with no symmetry. The shaken one ended no lower, to within 8 meV, so r²SCAN then relaxed the other. Longer repeats and other packings weren't searched, so it needn't be the lowest form, and a real film might reconstruct or break up. r²SCAN's relaxation has 0.1 eV of smearing, and k-points that span 40 Å or more. With those it also tried a start with parallel moments and one with mixed signs. No moment of 0.1 μB stayed that lowers the cell by 3 meV, so the final runs start with no spin.", "tests": "Our sums gave free electrons' exact conductance within 1% in one, two and three dimensions, but they can miscount at a node or a small gap, usually upwards, unless the mesh there is very fine. Several metals' bulk conductances are within about 1% of those that a second code, our DFT code, gave by another method, and CoSi's and CuAl2's within 3%. A finer mesh moved most tested bulks' by at most about 1%. In seven films, of Cu, Ru, Mo, NiAl, MoP, CoSi and NbAs, a cutoff of 600 eV, 5 Å more vacuum, denser k-points or a finer mesh for the bands moved r²SCAN's conductance by at most 1.1%, its excess energy by 0.4% and its work function by 0.03 eV (0.7%). ", "lab_check": "The conductance hasn't been checked against measurements. The work functions missed our check, on 24 clean faces of ten elements, in films of 1.5 nm or more, against Derry, Kern and Worth's recommended values (as arXiv:1902.07811 quotes them). On average r²SCAN's were 0.28 eV (5.9%) off, PBEsol's 0.20 eV (4.2%) and RPBE's 0.41 eV (8.7%), mostly too low, where our mark was 5%. Their changes between faces were 38 to 43% off, against a mark of 35%, though about 89% had the right sign.", "results": {"r²SCAN": {"ballistic_conductance_along": {"[1-10]": {"in_quanta_of_2e2_over_h_per_nm_of_width": 15.1, "per_area_of_the_cross_section_per_fOhm_m2": 0.691, "the_bulk's_per_fOhm_m2": 0.712, "over_the_bulk's": 0.969, "quanta_with_the_chemical_potential_shifted_by_eV": {"-0.2": 15.2, "-0.1": 15.1, "+0.1": 14.6, "+0.2": 13.8}, "conductivity_over_the_bulk's_if_all_states_had_one_lifetime": 0.808}, "[001]": {"in_quanta_of_2e2_over_h_per_nm_of_width": 13.7, "per_area_of_the_cross_section_per_fOhm_m2": 0.624, "the_bulk's_per_fOhm_m2": 0.734, "over_the_bulk's": 0.851, "quanta_with_the_chemical_potential_shifted_by_eV": {"-0.2": 13.8, "-0.1": 13.9, "+0.1": 13.7, "+0.2": 12.9}, "conductivity_over_the_bulk's_if_all_states_had_one_lifetime": 0.619}}, "density_of_states_at_the_chemical_potential_per_eV_and_atom_of_the_conductor": 0.337, "the_bulk's_density_of_states": 0.292, "work_function_eV": 4.62, "excess_energy_eV_per_atom": 0.177, "excess_energy_per_nominal_surface_J_m2": 1.34}, "PBEsol": {"lengths_scaled_by": 0.9993, "ballistic_conductance_along": {"[1-10]": {"in_quanta_of_2e2_over_h_per_nm_of_width": 15.2, "per_area_of_the_cross_section_per_fOhm_m2": 0.692, "the_bulk's_per_fOhm_m2": 0.717, "over_the_bulk's": 0.965, "quanta_with_the_chemical_potential_shifted_by_eV": {"-0.2": 15.3, "-0.1": 15.2, "+0.1": 14.9, "+0.2": 14.0}, "conductivity_over_the_bulk's_if_all_states_had_one_lifetime": 0.805}, "[001]": {"in_quanta_of_2e2_over_h_per_nm_of_width": 14.2, "per_area_of_the_cross_section_per_fOhm_m2": 0.647, "the_bulk's_per_fOhm_m2": 0.742, "over_the_bulk's": 0.872, "quanta_with_the_chemical_potential_shifted_by_eV": {"-0.2": 14.1, "-0.1": 14.3, "+0.1": 14.0, "+0.2": 13.2}, "conductivity_over_the_bulk's_if_all_states_had_one_lifetime": 0.631}}, "density_of_states_at_the_chemical_potential_per_eV_and_atom_of_the_conductor": 0.344, "the_bulk's_density_of_states": 0.302, "work_function_eV": 4.6, "excess_energy_eV_per_atom": 0.177, "excess_energy_per_nominal_surface_J_m2": 1.34}, "RPBE": {"lengths_scaled_by": 1.015, "ballistic_conductance_along": {"[1-10]": {"in_quanta_of_2e2_over_h_per_nm_of_width": 14.8, "per_area_of_the_cross_section_per_fOhm_m2": 0.664, "the_bulk's_per_fOhm_m2": 0.698, "over_the_bulk's": 0.95, "quanta_with_the_chemical_potential_shifted_by_eV": {"-0.2": 14.6, "-0.1": 14.8, "+0.1": 14.7, "+0.2": 14.0}, "conductivity_over_the_bulk's_if_all_states_had_one_lifetime": 0.785}, "[001]": {"in_quanta_of_2e2_over_h_per_nm_of_width": 14.3, "per_area_of_the_cross_section_per_fOhm_m2": 0.643, "the_bulk's_per_fOhm_m2": 0.727, "over_the_bulk's": 0.884, "quanta_with_the_chemical_potential_shifted_by_eV": {"-0.2": 14.3, "-0.1": 14.5, "+0.1": 14.0, "+0.2": 13.2}, "conductivity_over_the_bulk's_if_all_states_had_one_lifetime": 0.653}}, "density_of_states_at_the_chemical_potential_per_eV_and_atom_of_the_conductor": 0.348, "the_bulk's_density_of_states": 0.309, "work_function_eV": 4.42, "excess_energy_eV_per_atom": 0.14, "excess_energy_per_nominal_surface_J_m2": 1.03}, "PBEsol+SOC": {"lengths_scaled_by": 0.9993, "ballistic_conductance_along": {"[1-10]": {"in_quanta_of_2e2_over_h_per_nm_of_width": 13.4, "per_area_of_the_cross_section_per_fOhm_m2": 0.611, "the_bulk's_per_fOhm_m2": 0.666, "over_the_bulk's": 0.917, "quanta_with_the_chemical_potential_shifted_by_eV": {"-0.2": 13.5, "-0.1": 13.9, "+0.1": 13.0, "+0.2": 12.3}, "conductivity_over_the_bulk's_if_all_states_had_one_lifetime": 0.721}, "[001]": {"in_quanta_of_2e2_over_h_per_nm_of_width": 11.2, "per_area_of_the_cross_section_per_fOhm_m2": 0.511, "the_bulk's_per_fOhm_m2": 0.661, "over_the_bulk's": 0.772, "quanta_with_the_chemical_potential_shifted_by_eV": {"-0.2": 10.4, "-0.1": 11.1, "+0.1": 11.3, "+0.2": 10.9}, "conductivity_over_the_bulk's_if_all_states_had_one_lifetime": 0.457}}, "density_of_states_at_the_chemical_potential_per_eV_and_atom_of_the_conductor": 0.356, "the_bulk's_density_of_states": 0.302}}, "agreement_on_the_conductance_per_area": {"[1-10]": {"range_across_methods_as_percent_of_their_mean": 12, "it_is": "below the bulk's in every method"}, "[001]": {"range_across_methods_as_percent_of_their_mean": 22, "it_is": "below the bulk's in every method"}}, "inside_the_film": {"about": "In r²SCAN. The shares of the conductance along [1-10] weigh each state by its projections on the atoms' spheres, which favour d orbitals.", "layers": 8, "spacings_of_the_top_layers_in_the_bulk_and_here_A": [[2.123, 2.103], [2.123, 2.122], [2.123, 2.117]], "percent_of_the_conductance_by_layer_from_the_top": [["Al2Au", 15.2], ["Al2Au", 11.9], ["Al2Au", 12.1], ["Al2Au", 10.9], ["Al2Au", 10.9], ["Al2Au", 12.1], ["Al2Au", 11.9], ["Al2Au", 15.2]]}, "structure_in_r²SCAN": {"repeat_A": [[4.2457, 0.0, 0.0], [0.0, 6.0043, 0.0]], "currents'_directions": {"[1-10]": [1.0, 0.0, 0.0], "[001]": [0.0, 1.0, 0.0]}, "atoms_A": [["Au", 0.0, 6.004, 7.573], ["Al", 2.123, 1.484, 7.531], ["Al", 2.123, 4.521, 7.531], ["Au", 2.123, 3.002, 9.654], ["Al", 0.0, 4.49, 9.645], ["Al", 0.0, 1.514, 9.645], ["Au", 0.0, 6.004, 11.758], ["Al", 2.123, 1.479, 11.776], ["Al", 2.123, 4.525, 11.776], ["Au", 2.123, 3.002, 13.876], ["Al", 0.0, 4.502, 13.893], ["Al", 0.0, 1.503, 13.893], ["Au", 0.0, 6.004, 16.024], ["Al", 2.123, 1.5, 16.007], ["Al", 2.123, 4.505, 16.007], ["Au", 2.123, 3.002, 18.142], ["Al", 0.0, 4.481, 18.124], ["Al", 0.0, 1.523, 18.124], ["Au", 0.0, 6.004, 20.246], ["Al", 2.123, 1.488, 20.255], ["Al", 2.123, 4.516, 20.255], ["Au", 2.123, 3.002, 22.327], ["Al", 0.0, 4.486, 22.369], ["Al", 0.0, 1.518, 22.369]]}, "run_times": ["r²SCAN relaxation of a bulk crystal, in VASP, 2 runs (3 atoms): 28 to 55 s each on 16 vCPUs (AMD EPYC, Intel Xeon).", "r²SCAN bands of a bulk crystal, in VASP (3 atoms): 250 s on 32 vCPUs (AMD EPYC).", "PBEsol relaxation of a bulk crystal, in VASP, 2 runs (3 atoms): 12 to 22 s each on 16 vCPUs (AMD EPYC, Intel Xeon).", "PBEsol bands of a bulk crystal, in VASP (3 atoms): 193 s on 32 vCPUs (AMD EPYC).", "RPBE relaxation of a bulk crystal, in VASP, 2 runs (3 atoms): 10 to 20 s each on 16 vCPUs (Intel Xeon).", "RPBE bands of a bulk crystal, in VASP (3 atoms): 157 s on 32 vCPUs (AMD EPYC).", "PBEsol bands with spin–orbit coupling of a bulk crystal, in VASP (3 atoms): 761 s on 32 vCPUs (Intel Xeon).", "PBEsol relaxation of a film, in VASP, 2 runs (24 atoms): 136 to 821 s each on 32 vCPUs (AMD EPYC).", "r²SCAN relaxation of a film, in VASP (24 atoms): 313 s on 32 vCPUs (AMD EPYC).", "r²SCAN single point of a film, in VASP, 2 runs (24 atoms): 561 to 975 s each on 32 vCPUs (AMD EPYC).", "r²SCAN bands of a film, in VASP (24 atoms): 2,465 s on 32 vCPUs (AMD EPYC).", "r²SCAN single point of a bulk crystal, in VASP (3 atoms): 153 s on 16 vCPUs (AMD EPYC).", "PBEsol bands of a film, in VASP (24 atoms): 1,011 s on 32 vCPUs (AMD EPYC).", "PBEsol single point of a bulk crystal, in VASP (3 atoms): 56 s on 16 vCPUs (AMD EPYC).", "RPBE bands of a film, in VASP (24 atoms): 696 s on 32 vCPUs (AMD EPYC).", "RPBE single point of a bulk crystal, in VASP (3 atoms): 65 s on 16 vCPUs (AMD EPYC).", "PBEsol bands with spin–orbit coupling of a film, in VASP (24 atoms): 2,349 s on 32 vCPUs (Intel Xeon)."]}